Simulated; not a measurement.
{"formula": "V2MnPd9", "space_group": "P4/mmm", "property": "magnetocrystalline anisotropy and orbital moments", "method": {"name": "r²SCAN with spin–orbit coupling, in the projected form, by second variation, summed by tetrahedra", "program": "dft", "known_error": "On 20 ferromagnetic metals in our tests, given their measured structures and orders, it had the measured easy direction for 16 and the anisotropy constant within a factor of two for 10, but another order can reverse its sign. r²SCAN has no unique form for spins that can tilt. On 60 random magnets with small cells, in the DFT code but with smearing, older PAW data and coarser k-meshes, the spin–orbit part in its multicollinear form, which we trust less, differed from the projected form's by a median of 21%, and had the other sign for 6. In the projected form, second variation came within 10% of self-consistent runs for 56 of the 58 of those that had both."}, "notes": ["In the calculated order, spins are opposed in all of the Mn–Mn pairs at 3.87 Å and in all of the V–V pairs at 3.87 Å. The real crystal's pattern can be another.", "The anisotropy is for 0 K, and includes the dipolar energy. We haven't tested the orbital moments against measurements.", "The remaining notes are on the crystal's structure and ground state.", "r²SCAN can give a metal moments that are too large, or that the real one lacks, and can choose the wrong order."], "values": {"anisotropy_constant_MJ_per_m3": 0.084, "anisotropy_energy_meV_per_magnetic_atom": 0.031, "easy_axis": "c", "direction_is_clear_of_the_k_point_error": true, "orbital_moments_μB": {"spins along c": {"V": 0.002, "Mn": 0.014}, "spins along a": {"V": 0.009, "Mn": 0.013}}}, "structure": {"cell": {"a": 3.867, "c": 11.78}, "sites": [["V", "2g", 0, 0, 0.3295], ["Mn", "1a", 0, 0, 0], ["Pd", "1c", 0.5, 0.5, 0], ["Pd", "2e", 0, 0.5, 0.5], ["Pd", "2h", 0.5, 0.5, 0.3358], ["Pd", "4i", 0, 0.5, 0.1718]], "relaxed_in": "r²SCAN", "starting_structure": "a calculated one from the Alexandria database"}, "ground_state": {"method": "r²SCAN", "program": "dft", "energy_above_hull_meV_per_atom": 6, "magnetic_order": "antiferromagnetic"}, "notes_on_the_results": {"notes": ["Spin–orbit coupling is added to the collinear state by second variation. In r²SCAN the spin moments within atomic spheres are V ±1.60, Mn ±4.25 μB. The magnetic atoms are taken to be those of V and Mn.", "The easy axis is c. Spins at right angles to it, along a, cost 0.0309 meV per magnetic atom more, so K = 0.084 MJ/m³, to within about 0.014 from the k-points and how they are summed.", "In meV per magnetic atom, the energy along a less that along c is made of +0.0131 from spin–orbit coupling in second variation with smearing, −0.0035 from removing the smearing and +0.0213 from the dipolar fields between the atoms (without a sample's shape). Half the change in each element's spin–orbit energy is V −0.0005, Mn +0.0080, Pd +0.0040. That splits what two elements cause together equally between them, and would add up to the first part if second order were exact.", "Orbital moments are means over a site's atoms, projected on orthogonalised (Löwdin) atomic orbitals, in second variation, and positive where parallel to the atom's spin.", "The dipolar part is summed over the spin density of the run without spin–orbit coupling. It leaves out each atom's field on itself, taking an atom to be all the points that lie nearest to it.", "In its projected form, r²SCAN sees the spin density only along the direction that is being tested, so a tilt of the spins away from that direction has no exchange field.", "The finest k-mesh has 1,176 points. The directions' energies are summed on it by tetrahedra, which have no smearing but converge more slowly with the k-mesh. The density, the spin and orbital moments and the elements' shares have a Gaussian smearing of 0.1 eV. The PAW data and the cutoff, of 528 eV, are the defaults of the DFT code."]}, "run_times": {"this_property": ["r²SCAN single point (24 atoms, 147 k-points, spin-polarised): 35 s on 8 vCPUs (Intel Xeon).", "NumPy and SciPy, dipolar sum over the spin density: 10 s on 8 vCPUs (Intel Xeon).", "r²SCAN single point with force-theorem magnetic anisotropy, continued from the converged state (24 atoms, 147 k-points, 1,176-point k-mesh for the non-self-consistent bands, spin-polarised): 5.6 min on 8 vCPUs (Intel Xeon).", "Together these used 51 vCPU-minutes."]}}